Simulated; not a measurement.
{"formula": "Mg4Pd2In", "space_group": "P6_3/mmc", "property": "optical response and colour of a metal", "method": {"name": "r²SCAN", "program": "dft", "known_error": "In our tests on 21 metals, its reflectance near 633 nm missed the measured one by 4 percentage points in the median, but by 19 to 28 in copper, TiN and AuAl₂, and in an earlier test by 38 in VN."}, "notes": ["The spectrum is that of independent particles, without local fields or spin–orbit coupling. The free electrons' damping isn't calculated, but taken as 0.1 eV. The transitions between bands are smeared by 0.1 eV, and their lifetimes, which would smooth peaks and dips, are left out.", "A reflectance is a flat surface's at normal incidence, and the colour is that of its mirror reflection in daylight. They and ε are means over polarisations. The film is free-standing and has that mean ε, and the sunlight is AM1.5G. The sphere is far smaller than the wavelength, and a value for a range is a mean over photon energy.", "The lowest plasmon is taken as the first energy at which ε₁ rises through zero with an ε₂ under 2, or under 5 if that zero is sharp. The strongest peak of energy loss can lie far higher. Over 8 eV ε₁ often grazes zero, so the plasmon can be many eV wide, and another zero could have counted. Its energy hasn't been tested against measurement."], "values": {"unscreened_plasma_energy_of_free_electrons_eV": 6.11, "least_unscreened_plasma_energy_over_polarisations_eV": 5.35, "polarisation_of_plasmon_and_onset": "across c", "lowest_plasmon_eV": 11.28, "interband_onset_eV": null, "reflectance_percent": {"450 nm": 70, "550 nm": 76, "633 nm": 76, "650 nm": 77}, "permittivity_at_633_nm": {"ε1": -19, "ε2": 16}, "interband_ε2": {"0.5 eV": 79, "0.75 eV": 43, "1 eV": 40, "1.25 eV": 33, "1.5 eV": 26, "2 eV": 15, "3 eV": 6.4, "5 eV": 3.1}, "plasmonic_quality_−ε1/ε2_at_633_nm": 1.2, "colour_CIELAB": {"L*": 89, "a*": -1, "b*": 3, "C*": 4}, "sunlight_absorbed_by_an_opaque_piece_percent": 23, "daylight_through_a_10_nm_film_percent": 26, "width_of_hyperbolic_range_eV": 0.0, "absorption_of_a_small_sphere_in_water_um2_per_um3": {"400 to 700 nm": 16, "700 to 1350 nm": 3.0}, "mean_interband_ε2_from_800_to_2500_nm": 40}, "structure": {"cell": {"a": 4.66, "c": 14.041}, "sites": [["Mg", "2a", 0, 0, 0], ["Mg", "2c", "1/3", "2/3", 0.25], ["Mg", "4f", "1/3", "2/3", 0.628], ["Pd", "4f", "1/3", "2/3", 0.0581], ["In", "2b", 0, 0, 0.25]], "relaxed_in": "r²SCAN", "starting_structure": "a calculated one from the Alexandria database"}, "ground_state": {"method": "r²SCAN", "program": "dft", "energy_above_hull_meV_per_atom": 93, "magnetic_order": "none"}, "notes_on_the_results": {"notes": ["The free electrons' plasma energy is 6.11 eV (6.5 across c and 5.4 along c). The plasmon is given for light polarised across c, where the crystal conducts best. With the transitions between bands, the lowest plasmon lies at 11.28 eV, where that polarisation's ε₁ rises through zero and ε₂, with the free electrons' part, is 0.84.", "For light polarised across c, the ε₂ of the transitions between bands is already over 1 at 0.3 eV, the lowest energy that is looked at, so no onset is given. A clear window, in which it stays under 1 just above the plasmon, is looked for only where the plasmon lies under 5 eV.", "The absorption of a small sphere of it in water has no strong, clear peak between 0.5 and 5 eV, but rises to 171 μm² per μm³ by 5 eV. The sphere's plasmon needs ε₁ near −3.5 and a small ε₂."]}, "run_times": {"this_property": ["r²SCAN single point with independent-particle optics (14 atoms, 300 k-points, 188 bands, k·p interpolation between the k-points): 3.5 min on 4 vCPUs (Intel Xeon)."]}}